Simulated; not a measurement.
{"fragment": "C2H5", "formula": "C2H5", "covered_by": "C2H5*, 6 in the cell, or 4.3 a nm²", "face": "Al₃Ta(110)", "about": "Part of a network of reactions for the thermal atomic layer deposition of Al3Ta on itself. The slab was cut from the crystal at rev-vdW-DF2's lattice (a = 3.846, c = 8.550 Å), and is 8.1 Å thick, with its lowest 57% of atoms held and Al outermost. In rev-vdW-DF2 it had the lowest surface energy of 23 endings of 9 low-index faces that aren't polar, each in its smallest cell, at chemical potentials midway between those of the film's equilibria with its two neighbouring solids. In rev-vdW-DF2's tests of this slab with Cl, CO and an adatom, a finer k-mesh than the energies' moved an energy of adsorption by up to 0.01 eV (0.7%), a wider cell (where the site was the same) by 0.01 eV (0.6%), and more held layers by 0.04 eV (2.3%), where the percentages are of those energies' mean size.", "method": "Plane-wave PAW DFT in our DFT code. rev-vdW-DF2 made the structures and vibrations, from starts that learned potentials proposed, and r²SCAN+rVV10, optB88-vdW and RPBE are single points on those structures. optB88-vdW is close kin to rev-vdW-DF2, so their agreement shows little. RPBE has no dispersion, so it binds large fragments too weakly, to the slab and to each other. A star marks what is adsorbed. Energies are electronic, with no zero-point energy unless they say so. PET-MAD ran with D3 dispersion. The slab is Al66Ta18, with its lowest 48 atoms held, in a cell of 1.40 nm² by 25 Å, with a dipole correction. Its k-mesh is 2×2 shifted for structures and 3×3 for energies, which are extrapolated from a Gaussian smearing of 0.2 eV. Each energy had a search for lower electronic states. rev-vdW-DF2's also tested for a magnet, and the other methods have spin only where it found one. In a bond or a structure the slab's atoms are marked (s) and the layer's (l), and z is from the slab's highest atom under the layer alone. Atoms count as bonded within 1.22 times the sum of their covalent radii plus 0.1 Å, and hollows of different stacking aren't told apart. Wavenumbers are with the slab held still, so by the reduced mass the stretch of a bond to one of its atoms is too low, by up to about half where that atom is much the lighter. The layer is held still too, so the stretch of a heavy atom's bond to one of its light atoms can be several times too low. The layer's copies are spectators, and whatever the equation names is added to them. Every structure has that same count, which stay whole on the slab but are arranged anew, and its energy is taken against the layer alone, as its own search arranged it, which needn't be the lowest way. What is added can squeeze the spectators into the rest of a small cell, which can cost more than on a wide face at this coverage. Only a metal atom that is added, bare or in a complex, may bond to spectators, and not if one of its ligands is their like. Any other bond to one counts as another species, and so as another step. Whether such a layer would form, or last at a process's temperature, isn't tested here.", "the_layer_alone_in_rev-vdW-DF2": {"copies_by_their_bonds": {"C to 1 Al": 6}}, "known_errors": ["Against 9 binding energies of H, O and small molecules on Ru, Rh and Ir, derived from measurements, the mean absolute error was 0.33 eV (29% of the mean size) in rev-vdW-DF2, 0.49 (43%) in r²SCAN+rVV10, 0.33 (29%) in optB88-vdW and 0.29 (25%) in RPBE. In rev-vdW-DF2, all of them were too strong. RPBE's error is mostly that of NH₃ and two alkanes, which it binds too weakly or not at all. In rev-vdW-DF2, 7 differences between them of over 0.2 eV (0.61 on average) were 25% off, and 100% had the right sign. So rev-vdW-DF2 missed our pass mark (0.2 eV and 25%, with differences under 50% off and 85% right in sign). Trends between faces are barely tested. No measured case had a halogen, a precursor or a large ligand, or was on Mo or a compound.", "That check is of clean faces. Among spectators only two values were checked, water's binding among O on Ru and CO's barrier to burning among O on Rh (with 0.44 of a layer, against the measured 0.5), and the mean absolute error was 0.18 eV (20% of the mean size) in rev-vdW-DF2, 0.33 (37%) in r²SCAN+rVV10, 0.18 (21%) in optB88-vdW and 0.27 (30%) in RPBE. These are too few for a pass.", "A lower arrangement may exist. A fragment that is no step's reactant has seldom had such a start.", "Of 161 random states and tops on covered faces, a search twice as long from another seed found one lower by over 0.1 eV for 29 (18%), by 1.12 eV at most, and only a higher one for 25. It found one for 1 of the 2 that had none.", "In 14 random cases with no spin in the narrower cells, VASP's r²SCAN+rVV10 gave the saddles' heights over their two ends within 0.008 eV of this program's on average (1.0% of their mean size), and 0.04 eV at worst."], "search": "The learned potential PET-MAD relaxed 68 starts, and then 32 changes to the lowest. Some were set aside, as a spectator broke up (11 starts). Another learned potential relaxed the lowest again. DFT relaxed 6 of the proposed structures.", "reaction": "2 CH4(g) → C2H5* + 1.5 H2(g)", "its_energy_eV": {"covered": {"rev-vdW-DF2": 1.41, "r²SCAN+rVV10": 1.55, "optB88-vdW": 1.34, "RPBE": 2.54, "range": "1.20 eV, 70% of their mean size (0.21 eV without RPBE)", "signs": "agree"}, "clean": {"rev-vdW-DF2": 1.0, "r²SCAN+rVV10": 1.18, "optB88-vdW": 0.93, "RPBE": 1.5}}, "rise_from_the_clean_face_eV": {"rev-vdW-DF2": 0.41, "r²SCAN+rVV10": 0.37, "optB88-vdW": 0.41, "RPBE": 1.04, "range": "0.67 eV, 120% of their mean size (0.04 eV without RPBE)", "signs": "agree"}, "in_rev-vdW-DF2": {"bonded": "C to 1 Al", "bonded_on_the_clean_face": "C to 1 Al", "bonds_to_the_slab_Å": {"C1–Al(s)": [2.05]}, "own_bonds_Å": {"C1–H2": 1.11, "C1–H3": 1.1, "C1–C4": 1.53, "C4–H5": 1.1, "C4–H6": 1.1, "C4–H7": 1.1}, "bader_charge_e": -0.68, "bader_charges_e": {"C1": -0.62, "H2": -0.04, "H3": -0.01, "C4": 0.03, "H5": -0.02, "H6": -0.01, "H7": -0.0}, "work_function_eV": {"the_layer_alone": 4.52, "with_it": 4.51}, "to_the_nearest_spectators_Å": ["H3–H(l) 2.02", "H2–H(l) 2.32", "H2–H(l) 2.46"], "structure_Å": "C1 0.00 0.00 1.77; H2 -0.93 -0.58 1.63; H3 0.71 -0.74 2.19; C4 -0.26 1.14 2.76; H5 -0.87 1.94 2.31; H6 -0.78 0.79 3.66; H7 0.68 1.61 3.09; Al(s) 0.72 0.49 -0.08; H(l) 2.57 0.04 2.31; H(l) -3.14 -1.16 2.05; H(l) -1.55 -2.85 2.38"}, "run_times": ["a search for a fragment's layers with the learned potential PET-MAD (210 atoms): 9,324 s on 16 vCPUs (AMD EPYC).", "anneals by molecular dynamics, and relaxations with a learned potential, and not DFT, 2 runs (126 to 133 atoms): 102 to 137 s each on one shared H100.", "relaxations with a learned potential, and not DFT, 3 runs (126 to 133 atoms): 2 to 3 s each on one shared H100.", "rev-vdW-DF2 relaxation of a slab in our DFT code, 15 runs (126 to 133 atoms): 32 to 348 s each on 16 vCPUs (AMD EPYC, Intel Xeon).", "rev-vdW-DF2 single point on a slab in our DFT code, with a search for lower electronic states, 6 runs (126 to 133 atoms): 58 to 488 s each on 16 vCPUs (AMD EPYC, Intel Xeon).", "a search for a fragment's poses with the learned potential PET-MAD (91 atoms): 175 s on 16 vCPUs (AMD EPYC).", "a search for a fragment's poses among spectators with the learned potential PET-MAD (133 atoms): 526 s on 16 vCPUs (AMD EPYC).", "r²SCAN+rVV10 single point on a slab in our DFT code, with a search for lower electronic states, 2 runs (126 to 133 atoms): 167 to 201 s each on 16 vCPUs (AMD EPYC).", "optB88-vdW single point on a slab in our DFT code, with a search for lower electronic states, 2 runs (126 to 133 atoms): 86 to 215 s each on 16 vCPUs (Intel Xeon).", "RPBE single point on a slab in our DFT code, with a search for lower electronic states, 2 runs (126 to 133 atoms): 38 to 56 s each on 16 vCPUs (AMD EPYC).", "rev-vdW-DF2 force constants of an adsorbate by finite differences in our DFT code, 2 runs (133 atoms): 469 to 579 s each on 16 vCPUs (AMD EPYC, Intel Xeon)."]}